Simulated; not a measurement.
{"formula": "Zr3Bi2Sb", "space_group": "Cmcm", "property": "optical response and colour of a metal", "method": {"name": "r²SCAN+rVV10", "program": "dft", "known_error": "In our tests on 21 metals, its reflectance near 633 nm missed the measured one by 4 percentage points in the median, but by 19 to 28 in copper, TiN and AuAl₂, and in an earlier test by 38 in VN."}, "notes": ["The spectrum is that of independent particles, without local fields or spin–orbit coupling. The free electrons' damping isn't calculated, but taken as 0.1 eV. The transitions between bands are smeared by 0.1 eV, and their lifetimes, which would smooth peaks and dips, are left out.", "A reflectance is a flat surface's at normal incidence, and the colour is that of its mirror reflection in daylight. They and ε are means over polarisations. The film is free-standing and has that mean ε, and the sunlight is AM1.5G. The sphere is far smaller than the wavelength, and a value for a range is a mean over photon energy. The dip is the lowest clear local minimum from 390 to 750 nm, and its place is only rough.", "The lowest plasmon is taken as the first energy at which ε₁ rises through zero with an ε₂ under 2, or under 5 if that zero is sharp. The strongest peak of energy loss can lie far higher. Over 8 eV ε₁ often grazes zero, so the plasmon can be many eV wide, and another zero could have counted. Its energy hasn't been tested against measurement."], "values": {"unscreened_plasma_energy_of_free_electrons_eV": 2.33, "least_unscreened_plasma_energy_over_polarisations_eV": 2.18, "polarisation_of_plasmon_and_onset": "along c", "lowest_plasmon_eV": 16.77, "interband_onset_eV": null, "reflectance_percent": {"450 nm": 46, "550 nm": 50, "633 nm": 50, "650 nm": 50}, "permittivity_at_633_nm": {"ε1": 6.9, "ε2": 21}, "dip_in_reflectance": {"wavelength_nm": 440, "reflectance_percent": 45}, "interband_ε2": {"0.5 eV": 31, "0.75 eV": 28, "1 eV": 28, "1.25 eV": 25, "1.5 eV": 26, "2 eV": 21, "3 eV": 16, "5 eV": 11}, "colour_CIELAB": {"L*": 76, "a*": 0, "b*": 3, "C*": 3}, "sunlight_absorbed_by_an_opaque_piece_percent": 49, "daylight_through_a_10_nm_film_percent": 23, "width_of_hyperbolic_range_eV": 0.0, "absorption_of_a_small_sphere_in_water_um2_per_um3": {"400 to 700 nm": 12, "700 to 1350 nm": 4.2}, "mean_interband_ε2_from_800_to_2500_nm": 27}, "structure": {"cell": {"a": 3.812, "b": 10.695, "c": 14.404}, "sites": [["Zr", "4c", 0, 0.1168, 0.25], ["Zr", "8f", 0, 0.4273, 0.1117], ["Bi", "8f", 0, 0.1419, 0.0498], ["Sb", "4c", 0, 0.8294, 0.25]], "relaxed_in": "r²SCAN+rVV10", "starting_structure": "a calculated one, made by putting other elements into a structure from the Materials Project or the Crystallography Open Database and relaxing it with the learned potential PET-OMat"}, "ground_state": {"method": "r²SCAN+rVV10", "program": "dft", "energy_above_hull_meV_per_atom": 0, "magnetic_order": "none"}, "notes_on_the_results": {"notes": ["The free electrons' plasma energy is 2.33 eV (2.3 along a, 2.2 along b and 2.5 along c). The plasmon is given for light polarised along c, where the crystal conducts best. That polarisation's ε₁ first rises through zero at 0.32 eV, but with an ε₂ of 56 that is too damped to count as a plasmon. The lowest zero that is sharp, or has little loss, is the plasmon at 16.77 eV.", "For light polarised along c, the ε₂ of the transitions between bands is already over 1 at 0.3 eV, the lowest energy that is looked at, so no onset is given. A clear window, in which it stays under 1 just above the plasmon, is looked for only where the plasmon lies under 5 eV.", "At 633 nm, depending on the polarisation, it reflects 46% along a, 54% along b and 50% along c, a contrast of 8 points.", "The absorption of a small sphere of it in water has no strong, clear peak between 0.5 and 5 eV, but rises to 48 μm² per μm³ by 5 eV. The sphere's plasmon needs ε₁ near −3.5 and a small ε₂.", "From 3.63 eV to 4.40 eV, ε₁ is negative for one polarisation and positive for another. But to count as hyperbolic it has to be larger in size than ε₂ in both, and no such range is 0.05 eV wide. Within that stretch it comes nearest at 3.80 eV, where ε is −0.86 + 13i along a, 2.2 + 15i along b and 3.3 + 18i along c."]}, "run_times": {"this_property": ["r²SCAN+rVV10 single point with independent-particle optics (12 atoms, 192 k-points, 194 bands, k·p interpolation between the k-points): 54 s on 16 vCPUs (AMD EPYC)."]}}